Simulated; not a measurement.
{"formula": "MgIn4Ga", "space_group": "Pmmm", "property": "optical response and colour of a metal", "method": {"name": "r²SCAN", "program": "dft", "known_error": "In our tests on 21 metals, its reflectance near 633 nm missed the measured one by 4 percentage points in the median, but by 19 to 28 in copper, TiN and AuAl₂, and in an earlier test by 38 in VN."}, "notes": ["The spectrum is that of independent particles, without local fields or spin–orbit coupling. The free electrons' damping isn't calculated, but taken as 0.1 eV. The transitions between bands are smeared by 0.1 eV, and their lifetimes, which would smooth peaks and dips, are left out.", "A reflectance is a flat surface's at normal incidence, and the colour is that of its mirror reflection in daylight. They and ε are means over polarisations. The film is free-standing and has that mean ε, and the sunlight is AM1.5G. The sphere is far smaller than the wavelength, and a value for a range is a mean over photon energy.", "The lowest plasmon is taken as the first energy at which ε₁ rises through zero with an ε₂ under 2, or under 5 if that zero is sharp. The strongest peak of energy loss can lie far higher. Over 8 eV ε₁ often grazes zero, so the plasmon can be many eV wide, and another zero could have counted. Its energy hasn't been tested against measurement."], "structure": {"cell": {"a": 3.195, "b": 3.437, "c": 13.092}, "sites": [["Mg", "1a", 0, 0, 0], ["In", "2s", 0.5, 0, 0.3536], ["In", "2t", 0.5, 0.5, 0.1578], ["Ga", "1g", 0, 0.5, 0.5]], "relaxed_in": "r²SCAN", "starting_structure": "a calculated one from the Alexandria database"}, "values": {"unscreened_plasma_energy_of_free_electrons_eV": 8.02, "least_unscreened_plasma_energy_over_polarisations_eV": 7.01, "polarisation_of_plasmon_and_onset": "along b", "lowest_plasmon_eV": 11.55, "interband_onset_eV": null, "reflectance_percent": {"450 nm": 86, "550 nm": 86, "633 nm": 87, "650 nm": 87}, "permittivity_at_633_nm": {"ε1": -39, "ε2": 21}, "interband_ε2": {"0.5 eV": 124, "0.75 eV": 110, "1 eV": 74, "1.25 eV": 54, "1.5 eV": 44, "2 eV": 19, "3 eV": 6.3, "5 eV": 1.4}, "plasmonic_quality_−ε1/ε2_at_633_nm": 1.9, "colour_CIELAB": {"L*": 95, "a*": 0, "b*": 0, "C*": 0}, "sunlight_absorbed_by_an_opaque_piece_percent": 13, "daylight_through_a_10_nm_film_percent": 13, "width_of_hyperbolic_range_eV": 0.0, "absorption_of_a_small_sphere_in_water_um2_per_um3": {"400 to 700 nm": 4.8, "700 to 1350 nm": 1.3}, "mean_interband_ε2_from_800_to_2500_nm": 79}, "ground_state": {"method": "r²SCAN", "program": "dft", "energy_above_hull_meV_per_atom": 58, "magnetic_order": "none"}, "notes_on_the_results": {"notes": ["The free electrons' plasma energy is 8.02 eV (7.7 along a, 9.2 along b and 7.0 along c). The plasmon is given for light polarised along b, where the crystal conducts best. With the transitions between bands, the lowest plasmon lies at 11.55 eV, where that polarisation's ε₁ rises through zero and ε₂, with the free electrons' part, is 0.10.", "For light polarised along b, the ε₂ of the transitions between bands is already over 1 at 0.3 eV, the lowest energy that is looked at, so no onset is given. A clear window, in which it stays under 1 just above the plasmon, is looked for only where the plasmon lies under 5 eV.", "At 633 nm, depending on the polarisation, it reflects 86% along a, 91% along b and 84% along c, a contrast of 7 points.", "The absorption of a small sphere of it in water has no strong, clear peak between 0.5 and 5 eV, but rises to 85 μm² per μm³ by 5 eV. The sphere's plasmon needs ε₁ near −3.5 and a small ε₂.", "The remaining notes are on the crystal's structure and ground state.", "The crystal's relaxation began in space group P2/m with 6 atoms in the primitive cell, and ended within 0.03 Å of the higher symmetry of space group Pmmm."]}, "run_times": {"this_property": ["r²SCAN single point with independent-particle optics (6 atoms, 392 k-points, 83 bands, k·p interpolation between the k-points): 2.4 min on 4 vCPUs (Intel Xeon)."]}}